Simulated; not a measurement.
{"formula": "NbPdTe2", "space_group": "P2_1/c", "property": "orbital make-up of the electronic states", "method": {"name": "r²SCAN+rVV10, with Löwdin's projections of the states", "program": "our DFT code", "known_error": "In our tests on 61 crystals, our DFT code and VASP agreed within 0.05 eV on a centre and 1 point on a share nine times in ten, but another choice of orbitals often changes a share by 10 to 60% of itself, and typically moves a centre by 0.1 eV, or by 0.3 for an early metal's d and 0.7 for a metal's p."}, "notes": ["Our DFT code projects the states on free atoms' orbitals, made orthogonal by Löwdin's method, and our own script averages over energy, so counts and shares are approximate.", "A shell's centre is the mean energy of the middle 80% of its filled states, over all its element's atoms, and its marks are the means around their 10% and 90% points. Its count includes its share of the bonds, so a formally empty shell has one too.", "Energies are from the Fermi level, and states are counted down to −12 eV, or −17 for Nb 4d, Te 5s and Te 5p. A shell may have gaps between its marks, so its centre is a mean and needn't be a level. Weight in a distant band can pull a mark far out, and the centre too.", "Densities of states are of both spins, and are converged to about 5%, except beside narrow peaks and in dips. Those at the Fermi level are averaged over about 0.1 eV, so beside a steep edge they take in its tail.", "The rest of the states lies in shells that aren't named, such as most elements' outer s, or in no orbital, as between the atoms. Most metals' empty p shells aren't projected on, so their neighbours' counts and shares take in part of that weight.", "These states are calculated without spin–orbit coupling, which would split Te 5p."], "structure": {"cell": {"a": 8.364, "b": 6.389, "c": 8.36, "beta": 118.51}, "sites": [["Pd", "4e", 0.1292, 0.1443, 0.0591], ["Nb", "4e", 0.0224, 0.5199, 0.8093], ["Te", "4e", 0.2238, 0.7311, 0.1398], ["Te", "4e", 0.326, 0.2406, 0.4071]], "relaxed_in": "r²SCAN+rVV10", "starting_structure": "a calculated one from the Alexandria database"}, "values": {"filled_shells": {"Pd 4d": {"electrons_per_atom": 9.2, "centre_eV": -3.77, "lower_mark_eV": -5.4, "upper_mark_eV": -1.6}, "Nb 4d": {"electrons_per_atom": 4.3, "centre_eV": -2.53, "lower_mark_eV": -6.5, "upper_mark_eV": -0.4}, "Te 5s": {"electrons_per_atom": 1.8, "centre_eV": -11.64, "lower_mark_eV": -12.5, "upper_mark_eV": -6.6}, "Te 5p": {"electrons_per_atom": 4.2, "centre_eV": -3.38, "lower_mark_eV": -5.6, "upper_mark_eV": -1.0}}, "states_at_the_fermi_level_per_eV_per_atom": 0.35, "mean_states_per_eV_per_atom_in_ranges_from_the_fermi_level": {"−1.5 to 0 eV": 0.64, "−0.3 to 0 eV": 0.47, "0 to 0.3 eV": 0.41, "0 to 1.5 eV": 0.51}, "shares_at_the_fermi_level_percent": {"Nb 4d": 60, "Te 5p": 22, "Pd 4d": 12, "Te 5s": 1, "the rest": 4}, "states_at_the_fermi_level_per_eV_per_atom_of_its_element": {"Pd 4d": 0.18, "Nb 4d": 0.84, "Te 5s": 0.006, "Te 5p": 0.16}}, "ground_state": {"method": "r²SCAN+rVV10", "program": "our DFT code", "energy_above_hull_meV_per_atom": 26, "magnetic_order": "none"}, "notes_on_the_results": {"notes": ["Within 1.5 eV of the Fermi level the density of states, per eV and atom and averaged over about 0.1 eV, is highest (0.92) at −1.25 eV. Within 1.5 eV of the Fermi level it is lowest (0.33) at +0.05 eV."]}, "run_times": {"this_property": ["Our DFT code, r²SCAN+rVV10 single point with density of states (16 atoms, 150 k-points, 891-point k-mesh for the density of states): 85 s on 16 vCPUs (AMD EPYC)."]}}